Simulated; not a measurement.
{"formula": "K2SrCr2O8", "space_group": "R-3m", "property": "effective masses", "method": {"name": "r²SCAN without spin–orbit coupling or phonons, as the bare bands' conductivity masses, averaged over each edge's carriers at 300 K", "program": "The DFT code and BoltzTraP2 26.3.1"}, "notes": ["A carrier's mass is the harmonic mean over directions.", "The distance to the next band is the least at one k-point, among the states within 0.1 eV of the edge.", "Values are capped at 50 mₑ. A heavier mass is only rough, and the interpolation's noise can make it far too light.", "Coordinates of k are in the reciprocal axes of the conventional cell.", "The remaining notes are on the crystal's structure and ground state.", "In a chromate or an alkali metal's vanadate, the gap in r²SCAN can be too wide, as four were by 15 to 23% in our tests."], "caution": "Some of these results are doubtful; see the notes after them.", "values": {"electron_mass_mₑ": 4.5, "electron_masses_by_direction_mₑ": {"in the ab plane": 4.5, "along c": 4.5}, "electron_density_of_states_mass_mₑ": 8.0, "effective_density_of_conduction_states_at_300_K_per_cm3": 5.7e+20, "conduction_bottom_at": "zone-boundary point k = (0.5, 0, 0.5)", "distance_to_the_next_conduction_band_eV": 0.1, "hole_mass_mₑ": 3.1, "hole_masses_by_direction_mₑ": {"in the ab plane": 2.1, "along c": "over 50"}, "hole_density_of_states_mass_mₑ": 4.5, "effective_density_of_valence_states_at_300_K_per_cm3": 2.4e+20, "valence_top_at": "Γ", "distance_to_the_next_valence_band_eV": 0.05}, "structure": {"cell": {"a": 5.641, "c": 21.055}, "sites": [["K", "6c", 0, 0, 0.1987], ["Sr", "3a", 0, 0, 0], ["Cr", "6c", 0, 0, 0.4011], ["O", "6c", 0, 0, 0.3238], ["O", "18h", 0.1591, 0.8409, 0.5735]], "relaxed_in": "r²SCAN", "starting_structure": "a calculated one from the Materials Cloud three-dimensional crystals database, as copied in the data set Massive Atomic Diversity"}, "ground_state": {"method": "r²SCAN", "program": "dft", "energy_above_hull_meV_per_atom": 0, "magnetic_order": "none"}, "notes_on_the_results": {"notes": ["Holes, whose edge lies at Γ: 2.11 mₑ in the ab plane and 86 along c, with a harmonic mean of 3.12. Their density-of-states mass, with all bands and valleys, is 4.49 mₑ. At the edge's own wavevector, the next band lies 0.09 eV lower. Among the states within 0.1 eV of the edge, that vertical distance falls to about 0.05 eV."], "on_the_method": {"known_error": "We have no test on bands as narrow as its electrons' and holes', whose masses depend strongly on the functional, and whose real carriers often hop as small polarons."}}, "run_times": {"this_property": ["r²SCAN single point with band energies, 3 runs (13 atoms, 4×4×4 k-mesh): from 4 s (bands at 1 k-point) to 9 s (bands at 40 k-points) on 4 vCPUs (AMD EPYC), summing to 19 s.", "r²SCAN single point with band energies, 3 runs (13 atoms, 4×4×4 k-mesh): from 7 s (bands at 260 k-points) to 17 s (bands at 320 k-points) on 16 vCPUs, summing to 32 s.", "BoltzTraP2, band interpolation and Boltzmann transport (13 atoms, 10 bands, 299 irreducible k-points): 8 s on 4 vCPUs (AMD EPYC).", "Together these used 10 vCPU-minutes."]}}